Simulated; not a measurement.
{"formula": "Te2I", "space_group": "Pnma", "property": "orbital make-up of the electronic states", "method": {"name": "r²SCAN+rVV10, with Löwdin's projections of the states", "program": "our DFT code", "known_error": "In our tests on 61 crystals, our DFT code and VASP agreed within 0.05 eV on a centre and 1 point on a share nine times in ten, but another choice of orbitals often changes a share by 10 to 60% of itself, and typically moves a centre by 0.1 eV, or by 0.3 for an early metal's d and 0.7 for a metal's p."}, "notes": ["Our DFT code projects the states on free atoms' orbitals, made orthogonal by Löwdin's method, and our own script averages over energy, so counts and shares are approximate.", "A shell's centre is the mean energy of the middle 80% of its filled states, over all its element's atoms, and its marks are the means around their 10% and 90% points. Its count includes its share of the bonds, so a formally empty shell has one too.", "Energies are from the valence-band top, and states are counted down to −17 eV. A shell may have gaps between its marks, so its centre is a mean and needn't be a level. Weight in a distant band can pull a mark far out, and the centre too.", "The shares of the highest filled and the lowest empty state are means over any states that are degenerate with them. Those within 0.3 eV can differ, since a flatter band nearby can outweigh that state.", "The rest of the states lies in shells that aren't named, such as most elements' outer s, or in no orbital, as between the atoms.", "These states are calculated without spin–orbit coupling, which would split I 5p and Te 5p.", "The remaining notes are on the crystal's structure and ground state.", "With spin–orbit coupling a gap in r²SCAN+rVV10 is usually too narrow, so it needn't be nearer the real one than the gap without."], "caution": "The crystal's structure or ground state is in some doubt; see the notes after the results.", "structure": {"cell": {"a": 15.577, "b": 4.129, "c": 13.833}, "sites": [["Te", "4c", 0.075, 0.25, 0.2311], ["Te", "4c", 0.2222, 0.25, 0.5567], ["Te", "4c", 0.3157, 0.25, 0.1939], ["Te", "4c", 0.4105, 0.25, 0.5859], ["I", "4c", 0.1563, 0.25, 0.864], ["I", "4c", 0.4462, 0.25, 0.8952]], "relaxed_in": "r²SCAN+rVV10", "starting_structure": "a measured one from the Crystallography Open Database"}, "values": {"filled_shells": {"Te 5s": {"electrons_per_atom": 1.9, "centre_eV": -11.36, "lower_mark_eV": -13.6, "upper_mark_eV": -6.3}, "Te 5p": {"electrons_per_atom": 3.9, "centre_eV": -3.15, "lower_mark_eV": null, "upper_mark_eV": -0.8}, "I 5p": {"electrons_per_atom": 5.3, "centre_eV": -2.23, "lower_mark_eV": -4.5, "upper_mark_eV": -0.9}}, "shares_within_0.3_eV_of_the_valence_band_top_percent": {"Te 5p": 73, "I 5p": 24, "Te 5s": 2, "the rest": 1}, "shares_within_0.3_eV_of_the_conduction_band_bottom_percent": {"Te 5p": 81, "I 5p": 10, "Te 5s": 4, "the rest": 5}, "shares_of_the_highest_filled_state_percent": {"I 5p": 50, "Te 5p": 44, "Te 5s": 4, "the rest": 1}, "shares_of_the_lowest_empty_state_percent": {"Te 5p": 70, "I 5p": 13, "Te 5s": 7, "the rest": 9}}, "ground_state": {"method": "r²SCAN+rVV10", "program": "our DFT code", "energy_above_hull_meV_per_atom": 0, "magnetic_order": "none"}, "notes_on_the_results": {"notes": ["Part of Te 5p lies far down, among the s bands, which pull its lower mark down to −6.7 eV, so that isn't given as a value.", "The remaining notes are on the crystal's structure and ground state.", "The ground state's band edges weren't searched for again with spin–orbit coupling, so its gap with that may be too wide.", "At its size, the gap in r²SCAN+rVV10 is typically 20 to 40% too narrow, by our tests, and can be under half the real one."]}, "run_times": {"this_property": ["Our DFT code, r²SCAN+rVV10 single point with density of states (24 atoms, 63 k-points, 224-point k-mesh for the density of states): 3.3 min on 16 vCPUs (Intel Xeon)."]}}